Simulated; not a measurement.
{"formula": "Sr2AgGa4Al3", "space_group": "P-4m2", "property": "plasma frequency and Fermi velocity", "method": {"name": "r²SCAN", "program": "The DFT code and BoltzTraP2 26.3.1", "known_error": "In our tests on 28 metals, its plasma frequencies missed the measured ones by 13% in the median and were mostly too high, most of all in the magnets Fe and FeSn, at 1.7 and 2.6 times the measured."}, "notes": ["BoltzTraP2 interpolated the bands from 11352 irreducible k-points. The sums over the Fermi surface are at 300 K, without spin–orbit coupling. The plasma frequency is Drude's, unscreened. All electrons are taken to have one mean free path λ, which isn't calculated. Correlations that make electrons heavier are left out."], "structure": {"cell": {"a": 4.411, "c": 10.971}, "sites": [["Sr", "2g", 0, 0.5, 0.2521], ["Ag", "1a", 0, 0, 0], ["Ga", "1c", 0.5, 0.5, 0.5], ["Ga", "1d", 0, 0, 0.5], ["Ga", "2g", 0, 0.5, 0.8652], ["Al", "1b", 0.5, 0.5, 0], ["Al", "2g", 0, 0.5, 0.6314]], "relaxed_in": "r²SCAN", "starting_structure": "a calculated one from the Alexandria database"}, "values": {"plasma_frequency_eV": 4.54, "rms_fermi_velocity_1e5_m_per_s": 7.18, "resistivity_times_mean_free_path_1e-16_ohm_m2": 18.4, "lowest_plasma_frequency_eV": 3.31, "highest_plasma_frequency_eV": 5.04, "resistivity_times_mean_free_path_along_best_axis_1e-16_ohm_m2": 15.5, "resistivity_times_mean_free_path_along_worst_axis_1e-16_ohm_m2": 29.6}, "ground_state": {"method": "r²SCAN", "program": "dft", "energy_above_hull_meV_per_atom": 31, "magnetic_order": "none"}, "notes_on_the_results": {"notes": ["The plasma frequency is 5.04 eV in the ab plane and 3.31 along c, with a root mean square of 4.54. On their own k-mesh, these sums have 0.33 states per eV and atom at the Fermi level.", "The resistivity times λ is 15.5 × 10⁻¹⁶ Ω m² in the ab plane and 29.6 along c, with a harmonic mean of 18.4."]}, "run_times": {"this_property": ["r²SCAN single point with band energies (10 atoms, 200 k-points, bands at 50 k-points): 20 s on 4 vCPUs (AMD EPYC).", "r²SCAN single point with band energies, 17 runs (10 atoms, 200 k-points): from 13 s (bands at 105 k-points) to 68 s (bands at 2,270 k-points) on 16 vCPUs (AMD EPYC), summing to 11 min.", "BoltzTraP2, band interpolation and Boltzmann transport, 5 runs (10 atoms, 4 bands): from 3 s (50 irreducible k-points) to 17 s (1,560 irreducible k-points) on 4 vCPUs (AMD EPYC), summing to 37 s.", "BoltzTraP2, band interpolation and Boltzmann transport, 2 runs (10 atoms, 4 bands): 83 s (4,224 irreducible k-points) and 10 min (11,352 irreducible k-points) on 32 vCPUs (AMD EPYC).", "Together these used 9.2 vCPU-hours."]}}